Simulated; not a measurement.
{"formula": "Na2AgNpSe4", "space_group": "P2/m", "property": "magnetic ground state among collinear orders", "method": {"name": "r²SCAN", "program": "dft", "known_error": "On compounds of Ce, Yb and the actinides in our tests, it told rightly whether a magnet has a net moment or is an antiferromagnet in 29 of 41, and gave moments to 30 of 43 that have no magnetic order."}, "notes": ["The moments are spins alone, and a site's is that within a sphere whose radius is about 0.4 of its atom's shortest bond.", "A label such as Se1 counts that element's sites, in the structure's order.", "The values with spin–orbit coupling rest on a further run, with no atom moved and the spins started along c. All the others leave it out. A small change in an actinide's spin doesn't show that the coupling matters little.", "The polarisation is averaged over about 0.1 eV.", "A partly filled 5f shell has several states in r²SCAN, and a calculation can end in one that is up to 0.1 eV per atom above the lowest, with another gap and another ranking of the magnetic orders.", "The moments on neptunium are the spins alone, without the orbital moment, which opposes the spin and is usually as large or larger. The real moments on neptunium, and their order, may be quite different, or they may vanish.", "r²SCAN can give a metal moments that are too large, or that the real one lacks, and can choose the wrong order."], "caution": "Some of these results are doubtful; see the notes after them.", "values": {"magnetic_order": "ferromagnetic", "kind_of_order_is_decided_in_this_method": false, "net_moment_μB_per_formula_unit": 2.06, "magnetisation_T": 0.12, "site_moments_μB": {"Ag": -0.18, "Np": 3.02, "Se1": -0.22, "Se2": -0.16}, "spin_polarisation_at_fermi_level_percent": 41, "with_spin_orbit": {"sizes_of_spin_moments_μB": {"Ag": 0.17, "Np": 2.84, "Se": 0.18}, "net_spin_moment_μB_per_formula_unit": 1.96}, "without_it_on_the_same_k_points": {"sizes_of_spin_moments_μB": {"Ag": 0.17, "Np": 3.02, "Se": 0.19}, "net_spin_moment_μB_per_formula_unit": 2.08}, "list_of_orders": [{"order": "spins opposed in all of the Np–Np pairs at 4.16 Å, all at 6.74 Å and none at 7.39 Å", "energy_meV_per_magnetic_atom": -107}, {"order": "spins opposed in all of the Np–Np pairs at 4.16 Å, all at 6.74 Å and all at 7.39 Å", "energy_meV_per_magnetic_atom": -99}, {"order": "spins opposed in none of the Np–Np pairs at 4.16 Å, none at 6.74 Å and all at 7.39 Å", "energy_meV_per_magnetic_atom": -3.0}, {"order": "parallel spins", "energy_meV_per_magnetic_atom": 0}]}, "structure": {"cell": {"a": 6.739, "b": 4.164, "c": 7.389, "beta": 108.09}, "sites": [["Na", "1a", 0, 0, 0], ["Na", "1e", 0.5, 0.5, 0], ["Ag", "1f", 0, 0.5, 0.5], ["Np", "1g", 0.5, 0, 0.5], ["Se", "2m", 0.2483, 0, 0.731], ["Se", "2n", 0.2528, 0.5, 0.2719]], "relaxed_in": "r²SCAN", "starting_structure": "a calculated one from the Alexandria database"}, "ground_state": {"method": "r²SCAN", "program": "dft", "energy_above_hull_meV_per_atom": 59}, "notes_on_the_results": {"notes": ["By their coarse meshes of k-points, the list's energies can be several meV off.", "The magnetic order is undecided, since the states that were compared may fill their orbitals differently. The values are for the one that ends lowest.", "This is the lowest state found from eight collinear starts. The list's distances and energies, per Np, are from rougher runs with fewer k-points, on the structure relaxed from parallel spins. With the two compared states relaxed and with the full k-points, the best other state lies 44 meV per Np higher. The list leaves out further states, from +44 up.", "The rougher runs and the final ones disagree by far more than their k-points explain, so they probably reached different fillings of the orbitals. So the differences from parallel spins in the list aren't couplings of the spins, and the order is in doubt.", "It isn't a half-metal: the minority spin has a gap of 1.49 eV, but the Fermi level lies 0.06 eV below it. r²SCAN puts the filled 5f levels of neptunium too high and the empty ones too low, which can close a gap, and then makes its magnetic order and spin polarisation unreliable."]}}